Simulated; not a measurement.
{"material": "amorphous SiO₂/largely crystalline HfO₂ with an oxide layer of 75% Sr and 25% Ta", "family": "dipole layers between amorphous silica and largely crystalline hafnia", "design": {"dopant": "Sr", "codopant": "Ta", "share": 25}, "added_cations_1e14_per_cm2": {"Sr": 5.44, "Ta": 1.81}, "method": "Learned potentials made this structure. NEP89 quenched the two films, and PET-MAD relaxed them, and then, with every mass set to 25 u, melted the middle of the stack at 5000 K, held it at 3200 K for 4.5 ps, cooled it to 1400 K in 9 ps and then to 100 K, and relaxed it. r²SCAN at 500 eV (PAW, Γ point, dipole correction) then relaxed it for up to 12 steps, towards 0.12 eV/Å. Atoms tagged 0 stayed where the potentials put them, and those tagged 2 moved as one body. The undoped stacks' and crystalline oxides' values were calculated beforehand in the DFT code, with the same PAW files. A threshold shift is the vacuum step of a blank, which is the same stack with a layer of HfO₂, less this stack's.", "check_against_measurements": "This method missed its check: for six elements, differences between mean shifts were 0.32 V off, where 0.25 was allowed and predicting no change gives 0.44. That supports a large change's direction, and not its size. The other quantities are unchecked. Measured with Sr alone, in other stacks: the most negative of five caps of unknown dose (Kirsch et al., Applied Physics Letters, 2008), whose shifts were 0.25 to 0.6 V in size (Sivasubramani et al., VLSI Symposium 2007).", "limits": "There is no silicon channel, gate metal or fixed charge, and the layer was put at the interface by hand. The potentials have no explicit long-range electrostatics. PET-MAD's energies favour large dipoles more than r²SCAN's do, so it probably exaggerates differences between layers. The slab's free faces can set its gap. The melt's height is fixed by an assumed volume for each oxide, which the added thickness mostly repeats.", "note": "This is one small glass. Its step scatters from glass to glass by 0.6 to 1.2 V, depending on the layer, so only the mean of many is a prediction. A state's shares are as the DFT code divides it among the atoms, and another division would give other shares.", "zero_of_the_shifts": "The blank only adds HfO₂ to HfO₂, which should shift nothing, yet its vacuum step lies 0.26 ± 0.05 V from that of the stack with no layer, for an unknown cause. So the zero of these shifts is unsure by about that much, and those from the blank were mostly more negative than the measured ones.", "threshold_shift_of_all_cells_V": {"mean": -0.908, "standard_error": 0.078, "cells": 128, "mean_from_the_stack_with_no_layer": -0.643}, "r2SCAN": {"vacuum_step_hafnia_less_silica_eV": -1.939, "slab_gap_eV": 3.069, "highest_filled_state_shares": {"O": 0.95, "Si": 0.05, "Hf": 0.0, "Sr": 0.01, "Ta": 0.0}, "lowest_empty_state_shares": {"O": 0.39, "Si": 0.0, "Hf": 0.18, "Sr": 0.02, "Ta": 0.41}, "threshold_shift_V": 0.663, "largest_force_left_eV_per_angstrom": 0.076, "dopants": {"Sr": {"effective_coordination_number": 5.32, "oxygen_bond_angstrom": 2.544, "share_of_its_oxygens_on_Si": 0.54, "share_of_its_oxygens_on_Hf": 0.54}, "Ta": {"effective_coordination_number": 4.51, "oxygen_bond_angstrom": 1.911, "share_of_its_oxygens_on_Si": 0.0, "share_of_its_oxygens_on_Hf": 0.8}}, "Si_O_Si_bridges": 41, "oxygens_on_one_Si": 14, "O_O_bonds": 0}, "structure_from_the_learned_potentials": {"cell_angstrom": [10.5, 10.5, 29.0], "elements": "O O O O O O Si O Si Si Si O O O O O Si Si Si O O O O O O Si Si Si O O O Si O O O O Si O O O O Si O O O O Si Si O O Si Si O O Si O O O O O Si Si Si Si O O O Si O O O Si O O Hf O O Hf Hf Hf O O O Hf O O O O Hf O O O Hf O O Hf O O O O Hf O Hf O O Hf O O O O O O Hf Hf Hf O Hf Hf O O O Hf Hf O Hf O O O Hf O Hf O O O O O O O O Hf Hf O O Hf O Sr O Sr Sr O Ta O O O O Sr O O Sr Ta O O Sr", "tags": "0100011001001011101011011001110111101000011011110111000011000001101010102222111211211221221221212221112212222111221111111222111212112121212222111111111111111111111", "positions_angstrom": [[2.609, 7.785, 8.064], [9.569, 5.96, 10.71], [5.663, 5.964, 8.281], [4.306, 8.141, 6.116], [8.296, 1.01, 5.952], [8.897, 8.502, 11.175], [8.316, 9.994, 10.984], [8.242, 5.737, 7.276], [5.286, 4.387, 8.215], [6.998, 1.271, 12.99], [10.488, 8.053, 6.23], [6.395, 3.799, 7.205], [5.725, 4.14, 12.898], [2.153, 3.563, 5.496], [5.52, 3.653, 9.65], [1.191, 9.721, 9.381], [4.234, 3.666, 12.937], [8.825, 5.439, 5.79], [1.277, 8.15, 8.918], [3.838, 4.085, 7.553], [4.806, 0.998, 9.948], [0.862, 5.591, 12.41], [0.274, 1.742, 5.786], [6.541, 2.019, 11.505], [4.52, 7.671, 14.196], [6.728, 1.001, 6.283], [0.624, 3.317, 6.03], [3.258, 7.36, 15.135], [7.604, 7.025, 9.543], [7.034, 10.015, 9.942], [6.477, 1.127, 7.91], [5.854, 0.145, 9.028], [3.937, 2.764, 11.548], [3.802, 6.562, 16.457], [5.257, 4.592, 18.173], [6.797, 8.0, 7.3], [0.322, 3.383, 9.179], [1.538, 8.068, 5.712], [9.853, 0.628, 7.98], [2.889, 5.972, 6.04], [6.051, 10.086, 5.859], [1.766, 5.228, 13.693], [1.05, 1.899, 9.514], [4.785, 4.361, 5.136], [3.709, 2.553, 13.989], [3.236, 4.928, 13.075], [5.334, 3.555, 16.831], [0.191, 0.533, 9.352], [9.567, 6.902, 5.492], [9.336, 3.348, 9.69], [8.345, 7.003, 10.967], [0.671, 5.823, 10.813], [9.976, 4.324, 5.46], [4.895, 9.647, 8.18], [7.15, 6.618, 8.093], [6.222, 2.207, 5.299], [7.476, 6.38, 12.118], [1.196, 4.552, 9.977], [7.487, 4.775, 5.027], [0.604, 3.731, 7.584], [3.409, 4.463, 6.019], [5.507, 8.925, 6.862], [6.265, 3.812, 5.585], [5.227, 2.414, 10.634], [1.935, 6.563, 14.596], [0.049, 7.833, 7.882], [9.565, 0.388, 10.501], [2.859, 7.511, 6.48], [1.291, 7.214, 10.244], [9.984, 9.557, 5.881], [5.704, 0.613, 13.701], [9.77, 0.587, 6.373], [8.877, 3.684, 21.959], [1.884, 8.935, 21.966], [7.127, 10.348, 22.445], [3.627, 1.289, 23.973], [0.036, 4.919, 20.376], [7.172, 0.971, 18.654], [2.025, 3.191, 19.873], [5.379, 2.436, 23.547], [2.731, 8.858, 15.497], [0.573, 1.558, 16.485], [3.632, 8.98, 23.924], [10.434, 0.997, 18.376], [6.536, 4.204, 16.008], [1.88, 6.213, 22.157], [7.13, 6.539, 23.969], [10.415, 7.666, 19.853], [7.128, 5.098, 22.443], [1.879, 3.685, 21.962], [9.138, 4.806, 18.191], [5.382, 3.682, 21.96], [3.628, 10.348, 22.448], [7.272, 7.826, 19.558], [8.878, 8.933, 21.963], [1.18, 10.034, 15.776], [0.13, 6.539, 23.971], [5.377, 0.961, 22.159], [7.129, 1.29, 23.969], [0.073, 2.454, 19.86], [0.24, 6.01, 18.718], [2.026, 7.112, 18.757], [8.878, 2.436, 23.544], [3.63, 3.731, 23.918], [3.621, 4.733, 20.272], [1.881, 7.684, 23.549], [1.879, 0.963, 22.158], [0.128, 1.291, 23.971], [3.631, 6.537, 23.969], [3.16, 9.441, 18.112], [5.599, 10.153, 18.239], [1.794, 0.792, 14.327], [0.129, 10.35, 22.447], [3.629, 5.098, 22.443], [8.872, 8.913, 19.877], [3.42, 0.952, 16.5], [5.47, 3.61, 19.956], [2.337, 2.452, 15.434], [7.141, 4.866, 20.275], [1.981, 1.356, 18.803], [3.994, 2.217, 19.701], [5.38, 7.685, 23.545], [1.879, 2.436, 23.547], [0.128, 8.981, 23.922], [5.462, 8.8, 19.85], [3.653, 9.973, 20.339], [7.117, 10.228, 20.354], [8.879, 0.96, 22.156], [1.732, 8.993, 19.532], [5.377, 8.933, 21.96], [3.505, 5.847, 18.279], [9.69, 7.146, 17.292], [5.38, 6.21, 22.154], [1.779, 4.527, 18.358], [7.126, 8.982, 23.919], [7.096, 2.362, 20.053], [7.129, 3.732, 23.921], [3.772, 3.607, 16.422], [0.126, 3.732, 23.918], [0.129, 5.1, 22.444], [8.88, 7.685, 23.548], [8.88, 6.212, 22.157], [0.133, 10.222, 20.255], [8.856, 3.609, 19.776], [0.738, 9.669, 17.779], [7.098, 6.177, 17.914], [8.713, 2.209, 18.05], [5.355, 9.591, 15.544], [8.114, 3.956, 11.638], [8.709, 10.192, 18.291], [3.772, 0.677, 18.314], [4.75, 7.148, 19.126], [1.219, 3.989, 14.609], [9.012, 5.905, 14.78], [7.32, 7.937, 15.816], [8.97, 3.45, 15.643], [7.856, 10.493, 12.432], [7.965, 2.321, 13.713], [6.319, 6.053, 14.127], [9.121, 7.542, 15.587], [5.702, 2.114, 17.589], [10.203, 8.985, 14.977], [3.475, 0.52, 12.655]]}, "structure_after_r2SCAN": {"cell_angstrom": [10.5, 10.5, 29.0], "elements": "O O O O O O Si O Si Si Si O O O O O Si Si Si O O O O O O Si Si Si O O O Si O O O O Si O O O O Si O O O O Si Si O O Si Si O O Si O O O O O Si Si Si Si O O O Si O O O Si O O Hf O O Hf Hf Hf O O O Hf O O O O Hf O O O Hf O O Hf O O O O Hf O Hf O O Hf O O O O O O Hf Hf Hf O Hf Hf O O O Hf Hf O Hf O O O Hf O Hf O O O O O O O O Hf Hf O O Hf O Sr O Sr Sr O Ta O O O O Sr O O Sr Ta O O Sr", "tags": "0100011001001011101011011001110111101000011011110111000011000001101010102222111211211221221221212221112212222111221111111222111212112121212222111111111111111111111", "positions_angstrom": [[2.609, 7.785, 8.064], [9.542, 6.044, 10.614], [5.663, 5.964, 8.281], [4.306, 8.141, 6.116], [8.296, 1.01, 5.952], [8.81, 8.563, 11.246], [8.275, 10.07, 11.026], [8.242, 5.737, 7.276], [5.286, 4.387, 8.215], [6.945, 1.395, 13.036], [10.488, 8.053, 6.23], [6.395, 3.799, 7.205], [5.66, 4.312, 12.942], [2.153, 3.563, 5.496], [5.521, 3.683, 9.657], [1.184, 9.752, 9.352], [4.172, 3.833, 12.925], [8.825, 5.439, 5.79], [1.278, 8.183, 8.9], [3.838, 4.085, 7.553], [4.782, 1.053, 9.943], [0.773, 5.735, 12.375], [0.274, 1.742, 5.786], [6.483, 2.11, 11.551], [4.428, 8.038, 14.264], [6.728, 1.001, 6.283], [0.624, 3.317, 6.03], [3.125, 7.721, 15.138], [7.561, 7.082, 9.541], [7.001, 10.075, 9.98], [6.477, 1.127, 7.91], [5.827, 0.174, 9.033], [3.909, 2.868, 11.561], [3.58, 6.969, 16.516], [5.059, 5.073, 18.192], [6.797, 8.0, 7.3], [0.311, 3.408, 9.179], [1.538, 8.068, 5.712], [9.853, 0.628, 7.98], [2.889, 5.972, 6.04], [6.051, 10.086, 5.859], [1.728, 5.496, 13.642], [1.029, 1.925, 9.532], [4.785, 4.361, 5.136], [3.589, 2.766, 13.993], [3.179, 5.118, 13.014], [5.175, 4.028, 16.859], [0.176, 0.558, 9.355], [9.567, 6.902, 5.492], [9.323, 3.375, 9.681], [8.316, 7.059, 10.954], [0.633, 5.89, 10.769], [9.976, 4.324, 5.46], [4.895, 9.647, 8.18], [7.15, 6.618, 8.093], [6.222, 2.207, 5.299], [7.481, 6.387, 12.104], [1.168, 4.592, 9.982], [7.487, 4.775, 5.027], [0.604, 3.731, 7.584], [3.409, 4.463, 6.019], [5.507, 8.925, 6.862], [6.265, 3.812, 5.585], [5.184, 2.462, 10.65], [1.905, 6.887, 14.453], [0.049, 7.833, 7.882], [9.566, 0.4, 10.523], [2.859, 7.511, 6.48], [1.299, 7.272, 10.238], [9.984, 9.557, 5.881], [5.636, 0.776, 13.749], [9.77, 0.587, 6.373], [8.729, 4.281, 22.028], [1.736, 9.532, 22.035], [6.98, 10.945, 22.513], [3.48, 1.886, 24.042], [-0.114, 5.489, 20.453], [7.028, 1.525, 18.709], [1.888, 3.744, 19.94], [5.231, 3.033, 23.616], [2.541, 9.194, 15.517], [0.434, 2.018, 16.526], [3.485, 9.577, 23.993], [10.305, 1.545, 18.42], [6.4, 4.664, 16.053], [1.732, 6.81, 22.225], [6.982, 7.136, 24.037], [10.265, 8.223, 19.94], [6.981, 5.695, 22.512], [1.732, 4.282, 22.031], [8.99, 5.362, 18.289], [5.234, 4.279, 22.029], [3.481, 10.945, 22.517], [7.139, 8.4, 19.611], [8.731, 9.53, 22.031], [1.049, 10.437, 15.857], [-0.017, 7.136, 24.04], [5.23, 1.558, 22.228], [6.982, 1.887, 24.038], [-0.058, 3.022, 19.907], [0.09, 6.57, 18.802], [1.889, 7.656, 18.896], [8.73, 3.033, 23.613], [3.483, 4.328, 23.987], [3.487, 5.312, 20.348], [1.734, 8.281, 23.617], [1.732, 1.56, 22.227], [-0.019, 1.888, 24.04], [3.483, 7.134, 24.038], [3.042, 9.927, 18.223], [5.47, 10.669, 18.315], [1.634, 1.131, 14.384], [-0.019, 10.947, 22.516], [3.482, 5.695, 22.512], [8.738, 9.484, 19.943], [3.242, 1.336, 16.573], [5.324, 4.182, 20.029], [2.214, 2.815, 15.442], [6.977, 5.439, 20.333], [1.849, 1.914, 18.861], [3.863, 2.781, 19.752], [5.232, 8.282, 23.613], [1.732, 3.033, 23.615], [-0.019, 9.578, 23.991], [5.337, 9.351, 19.917], [3.523, 10.572, 20.411], [6.975, 10.803, 20.42], [8.731, 1.557, 22.225], [1.582, 9.54, 19.629], [5.23, 9.53, 22.029], [3.356, 6.408, 18.393], [9.537, 7.691, 17.376], [5.232, 6.807, 22.223], [1.645, 5.076, 18.438], [6.979, 9.578, 23.988], [6.94, 2.931, 20.097], [6.982, 4.329, 23.99], [3.652, 3.999, 16.358], [-0.022, 4.329, 23.987], [-0.019, 5.697, 22.513], [8.732, 8.282, 23.616], [8.732, 6.809, 22.226], [-0.019, 10.799, 20.332], [8.717, 4.16, 19.842], [0.608, 10.191, 17.89], [6.931, 6.691, 17.99], [8.577, 2.762, 18.116], [5.192, 9.935, 15.702], [8.066, 4.018, 11.583], [8.573, 10.75, 18.352], [3.625, 1.194, 18.396], [4.661, 7.69, 19.161], [1.132, 4.341, 14.622], [8.858, 6.334, 14.916], [7.143, 8.37, 15.916], [8.802, 3.83, 15.642], [7.818, 10.624, 12.463], [7.894, 2.468, 13.76], [6.196, 6.341, 14.062], [8.942, 7.996, 15.661], [5.546, 2.59, 17.618], [10.062, 9.416, 15.059], [3.332, 0.67, 12.772]]}, "run_times": ["melt and quench of 2 cells with the learned potential PET-MAD, 64 runs (163 atoms): 2,571 to 5,003 s each on 4 vCPUs (AMD EPYC, Intel Xeon).", "r²SCAN relaxation, 128 runs (163 atoms): 130 to 856 s each on 16 vCPUs (AMD EPYC, Intel Xeon).", "HSE06 single point, 4 runs (163 atoms): 419 to 709 s each on 16 vCPUs (AMD EPYC, Intel Xeon)."]}